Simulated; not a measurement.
{"property": "hyperfine couplings of a paramagnetic defect, as ESR and ENDOR would see them", "host": "bixbyite In₂O₃", "formula": "In2O3", "defect": "an interstitial N", "symbol": "N_i", "charge": 0, "spin_S": "1/2", "method": "Every coupling is calculated by DFT, and not measured, in the plane-wave PAW program VASP 6.6.1 (a patched build), with the tensors as in Szász, Hornos, Marsman and Gali (Phys. Rev. B 88, 075202). Each is under its method's name: the screened hybrid HSE06; DD-PBE0, an unscreened hybrid with a share of 1/ε∞ = 0.232 of exact exchange (with ε∞ from r²SCAN in our DFT code); the meta-GGA r²SCAN; or the GGA PBEsol. With less exact exchange a trapped carrier tends to spread further. The cell has 160 sites, on r²SCAN's lattice from our DFT code, with one mean-value k-point, a cutoff of 400 eV and the PAW files In_d, N and O. The starting structure and the spin came from an earlier search over sites, shapes and spins, in r²SCAN and HSE06 in our DFT code. HSE06 relaxed it at that spin, aiming at forces under 0.05 eV/Å. Each method was then made self-consistent at that one structure and spin, from HSE06's orbitals. To show the one k-point's error, which is probably smaller in the hybrids, PBEsol was also run on a 2×2×2 Monkhorst–Pack mesh. The contact term includes VASP's perturbative term for the core's polarisation at N and O, which VASP finds with a GGA's potential in every method. It leaves out the frozen core's polarisation at In. The calculation is scalar-relativistic, with no spin–orbit coupling, and so has no g shift and no orbital term. It has no vibrations either. Nuclear spins, moments and abundances are from EasySpin's table, after Stone (IAEA INDC(NDS)-0658 and 0650).", "lab_check": "For nuclei other than transition-metal guests' own, the method passed its check against 73 measured couplings of 45 centres: HSE06's median error in a coupling's size was 7%, with 65 within 30%. DD-PBE0's was 7%, r²SCAN's 10% and PBEsol's 19%. HSE06's median error in 16 measured quadrupole couplings' sizes was 8%, and 58 of 71 centres had the point group of their source's model. Signs weren't checked, and many of the measured values were read from abstracts or from others' tables. Another 8 measured centres have no finished calculation.", "known_error": "In tests in HSE06 on a few centres, the largest coupling of the atom with the most spin changed by up to 7% in a cell twice as large (5 centres, in SiC, AlN, Si₃N₄ and HfO₂), by up to 3% with a higher cutoff and finer grids (9 centres), and by under 1% when relaxed further (10). In the first two of those tests, weaker couplings changed by up to 11% and 6%. All of those were at the Γ point. For five more centres in smaller cells of InGaZnO₄, In₂O₃ and ZnO, three of them at a mean-value point, the higher cutoff and finer grids changed none by over 4%. In narrower gaps the spin reaches further, and the errors are larger: for Se⁺ in Si, in PBEsol, 512 sites on a mesh changed the nearest Si's coupling by about 20%, and a weaker one by over a factor of two. Each PAW file was tested on a few small radicals or free ions, against all-electron X2C in PySCF in the same functional, with the coupling's operator by our own code. Each isotope below has VASP's error in a for the worst test with s-like spin, and for the worst with pure p or d spin, whose a comes from polarisation alone, where there was such a test. Those errors are percentages of the all-electron HSE06 value, and a positive one lies on the side away from zero. With p or d spin, much of r²SCAN's and PBEsol's difference from HSE06 in a is this error in the core's treatment, so b and the atoms' spins compare the functionals more fairly. The field gradients weren't tested in that way. Quadrupole couplings of B, Zn, Ga, Ge and In may be somewhat off. Searching 47 defects again, with three times the random moves, found a state that was over 0.1 eV lower at 5 of their 154 stable charges (3%), all in oxides.", "definitions": "Couplings are for H = S·A·I, with the state's whole spin S, and include the sign of the isotope's magnetic moment. The isotropic part a is the contact term. The axial part b is half of the dipolar principal value of largest size, so an axial tensor has a + 2b along its axis and a − b across it. At g = 2, 28.0 MHz splits a line by 1 mT. Vzz is the electric field gradient's principal value of largest size, and η is |Vxx − Vyy|/|Vzz|. In the methods other than HSE06, b and Vzz are from the principal values whose axes lie nearest to HSE06's. An atom's spin is the net spin, in electrons, of all the space that is nearer to it than to any other atom, so a vacancy's is shared among its neighbours. The parts by angular momentum are those within its PAW sphere, which misses much of a diffuse orbital and can take in some of a neighbour's. Places are in Å from the defect's middle. They and the axes are in the Cartesian frame of the primitive cell below. A small v is a vacancy.", "structure_in_HSE06": {"in_words": "One N lies 0.46 Å from a 4-fold site of O, with 1 O at 1.34 Å and 3 In at 2.13 to 2.40 Å. One O lies between the sites, with 1 N at 1.34 Å and 2 In at 2.07 to 2.34 Å. Those two atoms are 1.34 Å apart.", "atoms_as_element_x_y_z_spin": ["N -0.40 0.53 -0.12 0.55", "O 0.40 -0.53 0.12 0.35", "In 1.83 -0.45 1.61 0.00", "In -1.05 -0.74 -1.70 0.00", "In -0.92 1.92 1.44 0.01", "In 1.27 1.88 -1.19 0.03", "O -1.96 -1.84 -0.03 0.01", "O 0.54 -1.93 2.45 0.00", "O 2.75 0.90 -0.01 0.01", "O 0.49 0.52 -2.75 0.02", "O 2.81 -1.91 0.44 0.00", "O 0.51 3.21 0.39 0.02", "O -2.29 2.86 -0.06 0.00", "O 0.47 0.86 2.79 0.00", "O -2.35 0.92 -2.40 0.00", "O 0.38 -2.28 -2.36 0.00"]}, "spin_on_all_atoms_by_element": {"HSE06": {"In": 0.03, "N": 0.55, "O": 0.42}, "DD-PBE0": {"In": 0.03, "N": 0.55, "O": 0.42}, "r²SCAN": {"In": 0.03, "N": 0.54, "O": 0.43}, "PBEsol": {"In": 0.04, "N": 0.49, "O": 0.46}, "PBEsol on the mesh": {"In": 0.04, "N": 0.5, "O": 0.46}}, "isotopes": {"¹⁷O": {"I": "5/2", "γ/2π_MHz/T": -5.774, "Q_barn": -0.0256, "natural_abundance_percent": 0.038, "tests_on_radicals": {"with s-like spin": {"all_electron_a_in_HSE06_MHz": -275, "VASP's_error_percent": {"HSE06": 3, "r²SCAN": 15, "PBEsol": 6}}, "with pure p spin": {"all_electron_a_in_HSE06_MHz": -58.8, "VASP's_error_percent": {"HSE06": 5, "r²SCAN": 69, "PBEsol": 19}}, "VASP's_error_in_b_in_HSE06_percent": 2}}, "¹⁴N": {"I": "1", "γ/2π_MHz/T": 3.078, "Q_barn": 0.02044, "natural_abundance_percent": 99.632, "tests_on_radicals": {"with s-like spin": {"all_electron_a_in_HSE06_MHz": 127, "VASP's_error_percent": {"HSE06": 2, "r²SCAN": 13, "PBEsol": 5}}, "with pure p spin": {"all_electron_a_in_HSE06_MHz": 26.2, "VASP's_error_percent": {"HSE06": 6, "r²SCAN": 67, "PBEsol": 22}}, "VASP's_error_in_b_in_HSE06_percent": 3}}, "¹¹⁵In": {"I": "9/2", "γ/2π_MHz/T": 9.386, "Q_barn": 0.77, "natural_abundance_percent": 95.71, "tests_on_radicals": {"with s-like spin": {"all_electron_a_in_HSE06_MHz": 3007, "VASP's_error_percent": {"HSE06": -3, "r²SCAN": 0, "PBEsol": 1}}, "with pure p spin": {"all_electron_a_in_HSE06_MHz": -489, "VASP's_error_percent": {"HSE06": -3, "r²SCAN": 2, "PBEsol": -2}}, "VASP's_error_in_b_in_HSE06_percent": 0}}}, "about_the_shells": "No symmetry was imposed on the runs. The approximate point group has those of the crystal's operations that keep the nearby atoms within 0.07 Å (0.2 Å in a flexible network, if its bonds match), and the main spins and their couplings within 15%, in HSE06 or on a mesh if one was run. Spins and tensors are averaged over it, since the supercell and its k-point often have less symmetry than the defect. Where they split like nuclei by more than that, the group found is too low. A shell is the nuclei of one element that lie about as far from the defect's middle and whose principal values match within about 5% of the largest, by symmetry or by chance. Its values are their mean, and its place, neighbours and axis are those of one of them. Only the defect's own atoms, those with the most spin and the most strongly coupled are given, and none that lies nearly as close to the defect's image in the next cell. The values are for one frozen structure, whose spin can be gathered on fewer atoms than ESR finds. A real centre that hops or tunnels between like distortions shows their average, and one on another of the host's sites may differ.", "approximate_point_group": "C1", "shells": [{"nucleus": "¹⁷O", "count": 1, "role": "the defect's own", "place_Å": "0.40 -0.53 0.12", "from_the_nearest_atom_with_the_most_spin_Å": 1.34, "neighbours": "1 N at 1.34 Å and 2 In at 2.07 to 2.34 Å", "spin_on_each_atom": {"HSE06": 0.35, "DD-PBE0": 0.35, "r²SCAN": 0.343, "PBEsol": 0.348, "PBEsol on the mesh": 0.349}, "spin_in_its_sphere_in_HSE06": {"s": 0.006, "p": 0.292}, "isotropic_a_MHz": {"HSE06": -34.6, "DD-PBE0": -32.8, "r²SCAN": -50.4, "PBEsol": -15.3, "PBEsol on the mesh": -15.1}, "core's_part_of_a_in_HSE06_MHz": 51.7, "axial_b_MHz": {"HSE06": -62.4, "DD-PBE0": -62.3, "r²SCAN": -60.4, "PBEsol": -59.0, "PBEsol on the mesh": -58.8}, "principal_values_in_HSE06_MHz": [-159, 29.1, 26.5], "axis_of_b_in_HSE06": "0.72 0.45 -0.53", "quadrupole_coupling_eQVzz/h_MHz": {"HSE06": -10.4, "DD-PBE0": -10.4, "r²SCAN": -10.5, "PBEsol": -9.87, "PBEsol on the mesh": -9.87}, "η_in_HSE06": 0.75}, {"nucleus": "¹⁴N", "count": 1, "role": "the defect's own and the one with the most spin in HSE06", "place_Å": "-0.40 0.53 -0.12", "neighbours": "1 O at 1.34 Å and 3 In at 2.13 to 2.40 Å", "spin_on_each_atom": {"HSE06": 0.547, "DD-PBE0": 0.545, "r²SCAN": 0.541, "PBEsol": 0.495, "PBEsol on the mesh": 0.499}, "spin_in_its_sphere_in_HSE06": {"s": 0.013, "p": 0.355}, "isotropic_a_MHz": {"HSE06": 18.3, "DD-PBE0": 17.5, "r²SCAN": 34.7, "PBEsol": 11.8, "PBEsol on the mesh": 12.0}, "core's_part_of_a_in_HSE06_MHz": -27.9, "axial_b_MHz": {"HSE06": 28.2, "DD-PBE0": 28.1, "r²SCAN": 28.5, "PBEsol": 24.8, "PBEsol on the mesh": 24.7}, "principal_values_in_HSE06_MHz": [74.8, -11.1, -8.79], "axis_of_b_in_HSE06": "0.74 0.43 -0.52", "quadrupole_coupling_eQVzz/h_MHz": {"HSE06": -5.61, "DD-PBE0": -5.6, "r²SCAN": -5.63, "PBEsol": -5.06, "PBEsol on the mesh": -4.99}, "η_in_HSE06": 0.57}, {"nucleus": "¹¹⁵In", "count": 1, "place_Å": "1.27 1.88 -1.19", "from_the_nearest_atom_with_the_most_spin_Å": 2.4, "neighbours": "5 O at 2.11 to 2.21 Å and 1 N at 2.40 Å", "spin_on_each_atom": {"HSE06": 0.028, "DD-PBE0": 0.028, "r²SCAN": 0.028, "PBEsol": 0.033, "PBEsol on the mesh": 0.033}, "spin_in_its_sphere_in_HSE06": {"s": 0.008, "p": 0.012, "d": 0.01}, "isotropic_a_MHz": {"HSE06": 198, "DD-PBE0": 201, "r²SCAN": 210, "PBEsol": 320, "PBEsol on the mesh": 311}, "axial_b_MHz": {"HSE06": 19.8, "DD-PBE0": 19.9, "r²SCAN": 18.8, "PBEsol": 19.9, "PBEsol on the mesh": 19.8}, "principal_values_in_HSE06_MHz": [237, 178, 177], "axis_of_b_in_HSE06": "0.74 0.51 -0.43", "quadrupole_coupling_eQVzz/h_MHz": {"HSE06": 99.0, "DD-PBE0": 99.0, "r²SCAN": 96.7, "PBEsol": 99.5, "PBEsol on the mesh": 100}, "η_in_HSE06": 0.93}, {"nucleus": "¹¹⁵In", "count": 1, "place_Å": "-1.05 -0.74 -1.70", "from_the_nearest_atom_with_the_most_spin_Å": 2.13, "neighbours": "6 O at 2.12 to 2.34 Å and 1 N at 2.13 Å", "spin_on_each_atom": {"HSE06": -0.002, "DD-PBE0": -0.002, "r²SCAN": -0.003, "PBEsol": -0.002, "PBEsol on the mesh": -0.002}, "spin_in_its_sphere_in_HSE06": {"s": -0.003, "p": -0.003}, "isotropic_a_MHz": {"HSE06": -85.7, "DD-PBE0": -83.8, "r²SCAN": -93.3, "PBEsol": -83.3, "PBEsol on the mesh": -90.0}, "axial_b_MHz": {"HSE06": -1.59, "DD-PBE0": -1.55, "r²SCAN": -1.72, "PBEsol": -1.16, "PBEsol on the mesh": -0.99}, "principal_values_in_HSE06_MHz": [-88.9, -85.4, -82.8], "quadrupole_coupling_eQVzz/h_MHz": {"HSE06": -221, "DD-PBE0": -221, "r²SCAN": -212, "PBEsol": -212, "PBEsol on the mesh": -210}, "η_in_HSE06": 0.1}, {"nucleus": "¹¹⁵In", "count": 1, "place_Å": "-0.92 1.92 1.44", "from_the_nearest_atom_with_the_most_spin_Å": 2.16, "neighbours": "5 O at 2.12 to 2.24 Å and 1 N at 2.16 Å", "spin_on_each_atom": {"HSE06": 0.005, "DD-PBE0": 0.006, "r²SCAN": 0.005, "PBEsol": 0.007, "PBEsol on the mesh": 0.007}, "spin_in_its_sphere_in_HSE06": {"s": -0.002, "p": 0.002, "d": 0.003}, "isotropic_a_MHz": {"HSE06": -50.7, "DD-PBE0": -48.2, "r²SCAN": -68.6, "PBEsol": -41.8, "PBEsol on the mesh": -46.8}, "axial_b_MHz": {"HSE06": 6.48, "DD-PBE0": 6.53, "r²SCAN": 6.22, "PBEsol": 7.2, "PBEsol on the mesh": 7.19}, "principal_values_in_HSE06_MHz": [-58.5, -55.8, -37.7], "axis_of_b_in_HSE06": "0.26 0.86 0.44", "quadrupole_coupling_eQVzz/h_MHz": {"HSE06": -203, "DD-PBE0": -203, "r²SCAN": -194, "PBEsol": -189, "PBEsol on the mesh": -188}, "η_in_HSE06": 0.79}, {"nucleus": "¹¹⁵In", "count": 1, "place_Å": "1.83 -0.45 1.61", "from_the_nearest_atom_with_the_most_spin_Å": 2.99, "neighbours": "6 O at 2.07 to 2.30 Å", "spin_on_each_atom": {"HSE06": -0.001, "DD-PBE0": -0.001, "r²SCAN": -0.001, "PBEsol": 0.0, "PBEsol on the mesh": 0.0}, "spin_in_its_sphere_in_HSE06": {"s": -0.002, "p": -0.002, "d": 0.001}, "isotropic_a_MHz": {"HSE06": -48.8, "DD-PBE0": -47.8, "r²SCAN": -58.3, "PBEsol": -52.3, "PBEsol on the mesh": -51.9}, "axial_b_MHz": {"HSE06": 0.96, "DD-PBE0": 0.95, "r²SCAN": 0.96, "PBEsol": 0.9, "PBEsol on the mesh": 0.87}, "principal_values_in_HSE06_MHz": [-50.6, -48.9, -46.9], "quadrupole_coupling_eQVzz/h_MHz": {"HSE06": 186, "DD-PBE0": 186, "r²SCAN": 176, "PBEsol": 178, "PBEsol on the mesh": 178}, "η_in_HSE06": 0.89}, {"nucleus": "¹⁷O", "count": 1, "place_Å": "0.49 0.52 -2.75", "from_the_nearest_atom_with_the_most_spin_Å": 2.78, "neighbours": "4 In at 2.14 to 2.25 Å", "spin_on_each_atom": {"HSE06": 0.018, "DD-PBE0": 0.018, "r²SCAN": 0.021, "PBEsol": 0.025, "PBEsol on the mesh": 0.025}, "spin_in_its_sphere_in_HSE06": {"s": 0.001, "p": 0.015}, "isotropic_a_MHz": {"HSE06": -6.72, "DD-PBE0": -6.71, "r²SCAN": -7.79, "PBEsol": -8.16, "PBEsol on the mesh": -7.62}, "core's_part_of_a_in_HSE06_MHz": 2.48, "axial_b_MHz": {"HSE06": -3.43, "DD-PBE0": -3.46, "r²SCAN": -3.8, "PBEsol": -4.09, "PBEsol on the mesh": -4.16}, "principal_values_in_HSE06_MHz": [-13.6, -3.44, -3.14], "axis_of_b_in_HSE06": "0.00 0.45 0.89", "quadrupole_coupling_eQVzz/h_MHz": {"HSE06": 2.21, "DD-PBE0": 2.2, "r²SCAN": 2.13, "PBEsol": 2.11, "PBEsol on the mesh": 2.12}, "η_in_HSE06": 0.34}, {"nucleus": "¹⁷O", "count": 1, "place_Å": "0.51 3.21 0.39", "from_the_nearest_atom_with_the_most_spin_Å": 2.88, "neighbours": "4 In at 2.13 to 2.24 Å", "spin_on_each_atom": {"HSE06": 0.016, "DD-PBE0": 0.017, "r²SCAN": 0.018, "PBEsol": 0.021, "PBEsol on the mesh": 0.022}, "spin_in_its_sphere_in_HSE06": {"s": 0.001, "p": 0.014}, "isotropic_a_MHz": {"HSE06": -5.62, "DD-PBE0": -5.61, "r²SCAN": -5.82, "PBEsol": -5.22, "PBEsol on the mesh": -5.03}, "core's_part_of_a_in_HSE06_MHz": 2.26, "axial_b_MHz": {"HSE06": -3.15, "DD-PBE0": -3.17, "r²SCAN": -3.43, "PBEsol": -3.65, "PBEsol on the mesh": -3.72}, "principal_values_in_HSE06_MHz": [-11.9, -2.69, -2.26], "axis_of_b_in_HSE06": "-0.20 0.81 0.55", "quadrupole_coupling_eQVzz/h_MHz": {"HSE06": 1.62, "DD-PBE0": 1.61, "r²SCAN": 1.56, "PBEsol": 1.53, "PBEsol on the mesh": 1.56}, "η_in_HSE06": 0.62}], "agreement_between_methods": {"about": "Each is against HSE06. The overlap is 1 − Σ|s − s′|/Σ(|s| + |s′|) over all atoms, and is 1 where their spins are the same. The counts and the mean are over the shells above that have a principal value of 5 MHz or more in HSE06, and the mean is of the changes' sizes, in the principal value whose axis lies nearest to that of HSE06's largest. DD-PBE0 has nearly HSE06's share of exact exchange in this host, so their agreement is little test.", "DD-PBE0": {"overlap_of_the_atoms'_spins": 1.0, "shells_with_the_same_sign_of_a": "8 of 8", "same_strongest_shell": true, "mean_change_in_the_largest_principal_value_percent": 2}, "r²SCAN": {"overlap_of_the_atoms'_spins": 0.98, "shells_with_the_same_sign_of_a": "8 of 8", "same_strongest_shell": true, "mean_change_in_the_largest_principal_value_percent": 14}, "PBEsol": {"overlap_of_the_atoms'_spins": 0.95, "shells_with_the_same_sign_of_a": "8 of 8", "same_strongest_shell": true, "mean_change_in_the_largest_principal_value_percent": 17}}, "host_crystal": {"space_group": "Ia-3", "primitive_cell_Å": ["5.0785 5.0785 5.0785", "5.0785 -5.0785 -5.0785", "-5.0785 5.0785 -5.0785"], "supercell_matrix": [[-1, 1, 0], [-1, -1, -2], [-1, -2, -1]], "nearest_image_Å": 14.4}, "run_times": ["a rough start in PBEsol or PBEsol+U, an HSE06 relaxation, and the couplings in HSE06 and then in the three other methods, and in PBEsol on a mesh, in VASP (161 atoms): 9,297 s on 32 vCPUs (Intel Xeon)."]}